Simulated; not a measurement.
{"formula": "K2NaInBr6", "space_group": "P2_1/c", "property": "Bader charges", "method": {"name": "r²SCAN+rVV10, with Bader's analysis of the density", "program": "our DFT code", "known_error": "In our tests on over 100 crystals, our DFT code's and VASP's mean charges of an element differed by 0.01 e in the median, and by about 0.3 e at most, in perchlorates, where our DFT code's match a calculation with all the electrons."}, "notes": ["A Bader charge is not an oxidation state: in a salt it's usually smaller, and in an alloy it also counts how the atoms share the space.", "Our own script averages the atoms' charges, and gives any maximum of the density on a bond between two like atoms of a non-metal or metalloid to those atoms.", "The remaining notes are on the crystal's structure and ground state.", "The gap of a halide in r²SCAN+rVV10 is typically 25 to 35% too narrow, by our tests."], "structure": {"cell": {"a": 7.347, "b": 7.845, "c": 12.915, "beta": 124.24}, "sites": [["K", "4e", 0.2196, 0.0862, 0.7513], ["Na", "2a", 0, 0, 0], ["In", "2d", 0.5, 0, 0.5], ["Br", "4e", 0.1482, 0.1812, 0.4504], ["Br", "4e", 0.2752, 0.7054, 0.4517], ["Br", "4e", 0.3621, 0.0186, 0.2594]], "relaxed_in": "r²SCAN+rVV10", "starting_structure": "a calculated one from the Alexandria database"}, "values": {"mean_charges_e": {"K": 0.86, "Na": 0.87, "In": 1.55, "Br": -0.69}, "mean_basin_volumes_Å3": {"K": 21.7, "Na": 9.4, "In": 15.1, "Br": 39.9}}, "ground_state": {"method": "r²SCAN+rVV10", "program": "our DFT code", "energy_above_hull_meV_per_atom": 0, "magnetic_order": "none"}, "notes_on_the_results": {"notes": ["The remaining notes are on the crystal's structure and ground state.", "An estimate puts this formula's other structure higher. It rests on a stored DFT result in our DFT code's r²SCAN, shifted by a fit to the scale of our DFT code's r²SCAN+rVV10. Only the shift depends on a structure that a learned potential relaxed."]}, "run_times": {"this_property": ["Our DFT code, r²SCAN+rVV10 single point with Bader charges (20 atoms, 72 k-points): 14 s on 16 vCPUs (Intel Xeon)."]}}